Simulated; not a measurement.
{"formula": "Ca2Ga3Si", "space_group": "Pmm2", "property": "plasma frequency and Fermi velocity", "method": {"name": "r²SCAN", "program": "The DFT code and BoltzTraP2 26.3.1", "known_error": "In our tests on 28 metals, its plasma frequencies missed the measured ones by 13% in the median and were mostly too high, most of all in the magnets Fe and FeSn, at 1.7 and 2.6 times the measured."}, "notes": ["BoltzTraP2 interpolated the bands from 264 irreducible k-points. The sums over the Fermi surface are at 300 K, without spin–orbit coupling. The plasma frequency is Drude's, unscreened. All electrons are taken to have one mean free path λ, which isn't calculated. Correlations that make electrons heavier are left out."], "values": {"plasma_frequency_eV": 3.54, "rms_fermi_velocity_1e5_m_per_s": 6.57, "resistivity_times_mean_free_path_1e-16_ohm_m2": 26.6, "lowest_plasma_frequency_eV": 3.31, "highest_plasma_frequency_eV": 3.82, "resistivity_times_mean_free_path_along_best_axis_1e-16_ohm_m2": 23.0, "resistivity_times_mean_free_path_along_worst_axis_1e-16_ohm_m2": 31.7}, "structure": {"cell": {"a": 4.17, "b": 4.427, "c": 7.211}, "sites": [["Ca", "1a", 0, 0, 0], ["Ca", "1c", 0.5, 0, 0.4946], ["Ga", "1b", 0, 0.5, 0.3318], ["Ga", "1b", 0, 0.5, 0.6665], ["Ga", "1d", 0.5, 0.5, 0.8302], ["Si", "1d", 0.5, 0.5, 0.1612]], "relaxed_in": "r²SCAN", "starting_structure": "a calculated one from the Alexandria database"}, "ground_state": {"method": "r²SCAN", "program": "dft", "energy_above_hull_meV_per_atom": 1, "magnetic_order": "none"}, "notes_on_the_results": {"notes": ["The plasma frequency is 3.82 eV along b, 3.49 along a and 3.31 along c, with a root mean square of 3.54. On their own k-mesh, these sums have 0.25 states per eV and atom at the Fermi level.", "The resistivity times λ is 23.0 × 10⁻¹⁶ Ω m² along b, 26.6 along a and 31.7 along c, with a harmonic mean of 26.6."]}, "run_times": {"this_property": ["r²SCAN single point with band energies (6 atoms, 336 k-points, bands at 108 k-points): 36 s on 4 vCPUs (AMD EPYC).", "r²SCAN single point with band energies, 2 runs (6 atoms, 336 k-points): 14 s (bands at 264 k-points) and 18 s (bands at 320 k-points) on 16 vCPUs (AMD EPYC).", "BoltzTraP2, band interpolation and Boltzmann transport, 2 runs (6 atoms, 4 bands): 7 s (108 irreducible k-points) and 8 s (264 irreducible k-points) on 4 vCPUs (AMD EPYC).", "Together these used 12 vCPU-minutes."]}}